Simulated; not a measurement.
{"formula": "ZnNi2WO6", "space_group": "R3", "property": "band gap and magnetic moments under pressure", "method": {"name": "r²SCAN+U (U = 2.4 eV on Ni and 3 eV on W), from cells of slightly less and more volume with the shape and atoms relaxed, at 0 K", "program": "dft", "known_error": "In our tests of r²SCAN on nine mostly stiff crystals without moments, the gap's dE/d ln V was on average 1.0 eV from the measured one and its dE/dP 7 meV per GPa, though a soft crystal's error per GPa can be many times that, and those tests say nothing of a magnet's slopes."}, "notes": ["The slopes leave out spin–orbit coupling, which can change them.", "The remaining notes are on the crystal's structure and ground state.", "In our tests on oxides of divalent Mn or Ni, the gap in r²SCAN with a U was mostly too narrow, by up to 1.8 eV.", "r²SCAN+U can choose the wrong magnetic order, or give one to a crystal that really has none."], "caution": "Some of these results are doubtful; see the notes after them.", "structure": {"cell": {"a": 5.122, "c": 13.944}, "sites": [["Zn", "3a", 0, 0, 0], ["Ni", "3a", 0, 0, 0.2232], ["Ni", "3a", 0, 0, 0.724], ["W", "3a", 0, 0, 0.522], ["O", "9b", 0.0216, 0.6843, 0.1286], ["O", "9b", 0.0441, 0.3734, 0.2879]], "relaxed_in": "r²SCAN+U (U = 2.4 eV on Ni and 3 eV on W)", "starting_structure": "a calculated one, made by putting other elements into a structure from the Materials Project or the Crystallography Open Database and relaxing it with the learned potential PET-OMat"}, "values": {"gap_slope_with_pressure_meV_per_GPa": null, "gap_slope_with_log_volume_eV": null, "least_direct_gap_slope_with_log_volume_eV": null, "log_moment_slope_with_log_volume": 0.06, "hydrostatic_bulk_modulus_GPa": 120}, "ground_state": {"method": "r²SCAN+U", "program": "dft", "energy_above_hull_meV_per_atom": 50, "band_gap_eV": 2.86, "band_gap_with_spin_orbit_eV": 2.79, "magnetic_order": "antiferromagnetic"}, "notes_on_the_results": {"notes": ["With 2% less and more volume (steps of 0.02 in ln V), and the shape and atoms relaxed, in the same magnetic order, the pressure changes by +2.88 and −1.94 GPa, which is a bulk modulus of 120 GPa. Each 1% of volume changes a by 0.26% and c by 0.48%.", "The r²SCAN+U gap changes by −59 meV when squeezed and by +92 meV when stretched. Those make no single slope. The squeezed side alone gives a dE/d ln V of 2.96 eV and the stretched side 4.59, and neither counts as a result.", "The least direct gap changes by −61 meV when squeezed and by +91 meV when stretched. Those make no single slope. The squeezed side alone gives a dE/d ln V of 3.06 eV and the stretched side 4.56, and neither counts as a result.", "The integral of the spin density's size, which is 0.39 μB per atom, changes by −0.12% when squeezed and by +0.11% when stretched, so d ln m/d ln V is 0.06."]}, "run_times": {"this_property": ["r²SCAN+U relaxation in a fixed cell, 5 runs (20 atoms, 242 k-points, spin-polarised): from 20 s (1 step) to 66 s (6 steps) on 16 vCPUs (AMD EPYC), summing to 3.9 min.", "r²SCAN+U single point with band energies, 3 runs (20 atoms, 242 k-points, spin-polarised): from 24 s to 28 s (both of those: bands at 36 k-points) on 16 vCPUs (AMD EPYC), summing to 77 s.", "Together these used 83 vCPU-minutes."]}}